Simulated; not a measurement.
{"formula": "Ba2GaSb2", "space_group": "C2/m", "property": "Bader charges", "method": {"name": "r²SCAN+rVV10, with Bader's analysis of the density", "program": "our DFT code", "known_error": "In our tests on over 100 crystals, our DFT code's and VASP's mean charges of an element differed by 0.01 e in the median, and by about 0.3 e at most, in perchlorates, where our DFT code's match a calculation with all the electrons."}, "notes": ["Sites are numbered by element in the order of the structure's list, and are given only where an element's atoms differ by 0.05 e or more.", "A Bader charge is not an oxidation state: in a salt it's usually smaller, and in an alloy it also counts how the atoms share the space.", "Our own script averages the atoms' charges, and gives any maximum of the density on a bond between two like atoms of a non-metal or metalloid to those atoms.", "Electrons between the atoms, as in an electride, count as an atom's unless the density has a maximum there.", "The values leave out spin–orbit coupling."], "structure": {"cell": {"a": 12.857, "b": 4.519, "c": 13.156, "beta": 114.35}, "sites": [["Ba", "4i", 0.0786, 0, 0.4117], ["Ba", "4i", 0.3322, 0, 0.8557], ["Ga", "4i", 0.4265, 0, 0.217], ["Sb", "4i", 0.0768, 0, 0.8963], ["Sb", "4i", 0.3285, 0, 0.359]], "relaxed_in": "r²SCAN+rVV10", "starting_structure": "a calculated one from the Alexandria database"}, "values": {"mean_charges_e": {"Ba": 1.25, "Ga": -0.17, "Sb": -1.17}, "charges_of_unlike_sites_e": {"Ba1": 1.22, "Ba2": 1.29, "Sb1": -0.98, "Sb2": -1.37}, "mean_basin_volumes_Å3": {"Ba": 29.8, "Ga": 24.9, "Sb": 44.7}}, "ground_state": {"method": "r²SCAN+rVV10", "program": "our DFT code", "energy_above_hull_meV_per_atom": 100, "magnetic_order": "none"}, "run_times": {"this_property": ["Our DFT code, r²SCAN+rVV10 single point with Bader charges (10 atoms, 288 k-points): 28 s on 16 vCPUs (Intel Xeon)."]}}